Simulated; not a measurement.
{"formula": "RbBrF6", "space_group": "R-3m", "property": "phonon spectrum", "method": {"name": "harmonic phonons by finite displacements in r²SCAN", "program": "Our DFT code for the forces and phonopy 4.13 for the interpolation, with our own scripts for the force constants and sums", "known_error": "In our tests of r²SCAN, 11 of 136 crystals with a measured structure had an imaginary mode, and in 7 crystals whose lowest mode was at 20i to 73i cm⁻¹, VASP's lay within 9 cm⁻¹ of it."}, "notes": ["The force constants are from frozen waves at 6 distinct wavevectors, on a superlattice that is at least 13 Å across.", "The LO–TO splitting is from Born charges and ε∞ found by perturbation theory in our DFT code with r²SCAN.", "The optical frequencies at Γ are without the shift of the longitudinal modes.", "The zone's boundary is listed only where a wave doubles the cell.", "The dispersion's lines are in the reciprocal axes of the conventional cell, and run from Γ up to the wave that doubles the primitive cell. A point with * is interpolated, which is least sure for the lowest branches, and can make a real mode imaginary. At ζ = 0 the longitudinal modes have their shift for that direction.", "A negative frequency is an imaginary one.", "Wavevectors q are in the reciprocal axes of the conventional cell. After ≡ comes the shortest equivalent one.", "The remaining notes are on the crystal's structure and ground state.", "The gap of a halide in r²SCAN is typically 25 to 35% too narrow, by our tests."], "caution": "Some of these results are doubtful; see the notes after them.", "structure": {"cell": {"a": 7.761, "c": 7.575}, "sites": [["Rb", "3a", 0, 0, 0], ["Br", "3b", 0, 0, 0.5], ["F", "18h", 0.1127, 0.8873, 0.6469]], "relaxed_in": "r²SCAN", "starting_structure": "a calculated one from the Materials Cloud three-dimensional crystals database, as copied in the data set Massive Atomic Diversity"}, "values": {"has_imaginary_modes": true, "most_imaginary_frequency_cm-1": -39, "most_imaginary_at": "Γ", "highest_frequency_cm-1": 601, "optical_frequencies_at_gamma_cm-1": [-39, 74, 74, 77, 77, 86, 144, 144, 177, 191, 191, 200, 241, 241, 242, 429, 429, 473, 491, 491, 563], "highest_longitudinal_frequency_at_gamma_cm-1": 600, "frequencies_at_zone_boundary_cm-1": {"q = (0, 1/2, 1)": [26, 45, 51, 54, 68, 73, 75, 83, 88, 139, 144, 160, 183, 196, 214, 226, 240, 249, 425, 447, 469, 520, 556, 562], "q = (1/2, 0, 1/2)": [39, 42, 46, 53, 62, 70, 70, 89, 93, 147, 148, 169, 188, 197, 209, 232, 244, 244, 427, 430, 478, 488, 562, 601], "q = (0, 0, 3/2) ≡ (0, 1, 1/2)": [50, 55, 55, 71, 71, 75, 75, 81, 95, 136, 136, 142, 185, 185, 224, 228, 228, 247, 444, 444, 501, 501, 506, 561]}, "dispersion_cm-1": {"(ζ, 0, 0)": {"ζ = 0": [-39, 0, 0, 0, 74, 77, 77, 86, 97, 144, 148, 177, 191, 191, 200, 241, 241, 242, 429, 429, 473, 491, 563, 600], "ζ = 3/8*": [17, 25, 34, 57, 60, 66, 84, 86, 89, 142, 150, 168, 188, 192, 205, 237, 241, 245, 419, 434, 485, 493, 563, 583], "ζ = 3/4*": [31, 48, 54, 57, 66, 68, 76, 84, 90, 142, 152, 159, 186, 191, 215, 229, 236, 249, 424, 439, 490, 521, 549, 561], "ζ = 9/8*": [33, 46, 48, 63, 69, 73, 77, 81, 89, 147, 150, 157, 185, 190, 217, 229, 233, 250, 429, 437, 500, 532, 533, 560], "ζ = 3/2": [26, 45, 51, 54, 68, 73, 75, 83, 88, 139, 144, 160, 183, 196, 214, 226, 240, 249, 425, 447, 469, 520, 556, 562]}, "(ζ, ζ, 0)": {"ζ = 0": [-39, 0, 0, 0, 74, 77, 77, 86, 97, 144, 148, 177, 191, 191, 200, 241, 241, 242, 429, 429, 473, 491, 563, 600], "ζ = 1/6*": [-13, 10, 26, 47, 63, 72, 81, 88, 91, 143, 149, 171, 189, 192, 203, 238, 242, 244, 420, 433, 484, 490, 563, 589], "ζ = 1/4*": [15, 30, 41, 58, 63, 68, 80, 84, 89, 142, 149, 166, 187, 194, 206, 234, 242, 246, 417, 437, 480, 500, 563, 578], "ζ = 1/3*": [20, 39, 54, 59, 59, 75, 76, 79, 89, 141, 148, 162, 185, 195, 210, 230, 241, 247, 419, 442, 475, 510, 562, 568], "ζ = 1/2": [26, 45, 51, 54, 68, 73, 75, 83, 88, 139, 144, 160, 183, 196, 214, 226, 240, 249, 425, 447, 469, 520, 556, 562]}, "(0, 0, ζ)": {"ζ = 0": [-39, 0, 0, 0, 74, 74, 77, 77, 115, 144, 144, 177, 191, 191, 205, 241, 241, 242, 429, 429, 491, 491, 563, 598], "ζ = 3/8*": [-21, -16, -16, 45, 68, 68, 83, 83, 99, 149, 149, 174, 190, 190, 208, 239, 239, 242, 426, 426, 508, 508, 564, 587], "ζ = 3/4": [31, 31, 50, 50, 70, 70, 79, 79, 85, 154, 154, 165, 188, 188, 214, 234, 234, 246, 428, 428, 522, 522, 558, 562], "ζ = 9/8*": [37, 50, 50, 68, 68, 78, 78, 80, 87, 146, 146, 151, 186, 186, 220, 229, 229, 250, 436, 436, 512, 512, 523, 560], "ζ = 3/2": [50, 55, 55, 71, 71, 75, 75, 81, 95, 136, 136, 142, 185, 185, 224, 228, 228, 247, 444, 444, 501, 501, 506, 561]}}, "density_of_states": {"bin_width_cm-1": 40, "percent_of_modes": [5, 24, 8, 10, 11, 11, 6, 0, 0, 0, 7, 2, 7, 2, 7, 0], "percent_imaginary": 0.4}, "mean_frequency_cm-1": null, "zero_point_energy_meV_per_atom": null, "vibrational_entropy_J_per_K_mol_atoms": null, "isochoric_heat_capacity_J_per_K_mol_atoms": null}, "measured": ["Measured on RbBrF6 (R-3): highest zone-centre phonon 564 cm⁻¹ (powder, Raman spectroscopy at room temperature)."], "ground_state": {"method": "r²SCAN", "program": "our DFT code", "energy_above_hull_meV_per_atom": 0, "magnetic_order": "none"}, "notes_on_the_results": {"notes": ["There are imaginary modes at 1 of the 6 wavevectors that were calculated. The lowest calculated mode is 39i cm⁻¹ at Γ. It has 100% of its kinetic energy on F, and moves the atoms mostly perpendicular to c. F moves furthest. So the crystal would distort at 0 K, unless zero-point motion prevents it. Heat can make such a structure stable, which harmonic phonons can't show.", "The sums over the modes don't count as values, since they need every mode to be real. With every imaginary mode, which is 0.4% of all, taken as a real one of the same size, the sums over the zone give a mean frequency of 221 cm⁻¹, a zero-point energy of 41.1 meV per atom, and at 298 K an entropy of 33.9 and a heat capacity of 21.9 J/(K·mol of atoms). The lowest gap in the spectrum runs from 115 to 136 cm⁻¹."]}, "run_times": {"this_property": ["Our DFT code, r²SCAN single point, 28 runs: from 8 s (8 atoms, 128 k-points) to 25 s (16 atoms, 64 k-points) on 4 vCPUs (AMD EPYC), summing to 8.3 min.", "Our DFT code, r²SCAN single point, 11 runs (32 atoms, 32 k-points): 10 to 20 s each on 16 vCPUs (AMD EPYC), summing to 2.9 min.", "Our DFT code, r²SCAN DFPT permittivity and Born charges with their ground state (8 atoms, 108 k-points, further k-points of its own for the field's response): 10 s on 4 vCPUs (AMD EPYC).", "phonopy, phonon spectrum and thermal properties from given force constants (8 atoms): 2 s on 4 vCPUs (Intel Xeon).", "phonopy, phonon density of states from given force constants (8 atoms): 1 s on 4 vCPUs (Intel Xeon).", "phonopy, phonon dispersion from given force constants (8 atoms): 2 s on 4 vCPUs (Intel Xeon).", "Together these used 80 vCPU-minutes."]}}